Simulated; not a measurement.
{"formula": "RbBaPaSe4", "space_group": "I4mm", "property": "band gap", "method": {"name": "HSE06, without phonons or spin–orbit coupling, but for the values that name the coupling", "program": "dft", "known_error": "In our three tests on gaps that end in an empty f level, HSE06 without spin–orbit coupling lay 0 to 1.1 eV above the measured optical gap."}, "notes": ["The change that spin–orbit coupling makes to the gap is from HSE06 made self-consistent with it.", "Coordinates of k are in the reciprocal axes of the conventional cell.", "The remaining notes are on the crystal's structure and ground state.", "Few compounds of Pa have been made, so a missing competing phase is likelier than usual."], "structure": {"cell": {"a": 5.454, "c": 16.551}, "sites": [["Rb", "2a", 0, 0, 0], ["Ba", "2a", 0, 0, 0.2815], ["Pa", "2a", 0, 0, 0.6382], ["Se", "2a", 0, 0, 0.4761], ["Se", "2a", 0, 0, 0.8025], ["Se", "4b", 0, 0.5, 0.1472]], "relaxed_in": "r²SCAN+rVV10", "starting_structure": "a calculated one from the Alexandria database"}, "values": {"band_gap_eV": 1.57, "gap_type": "indirect", "valence_top_at": "zone-boundary point k = (0.5, 0.5, 0)", "conduction_bottom_at": "Γ", "least_direct_gap_eV": 2.02, "least_direct_gap_at": "zone-boundary point k = (0.5, 0.5, 0)", "band_gap_with_spin_orbit_eV": 1.54, "least_direct_gap_with_spin_orbit_eV": 1.79}, "ground_state": {"method": "r²SCAN+rVV10", "program": "dft", "energy_above_hull_meV_per_atom": 45, "band_gap_eV": 1.3, "band_gap_with_spin_orbit_eV": 1.05, "magnetic_order": "none"}, "run_times": {"this_property": ["HSE06 single point with band energies, 2 runs (7 atoms): 45 s (3×3×3 k-mesh, bands at 1 k-point) and 1.7 min (75 k-points, bands at 5 k-points) on 16 vCPUs (Intel Xeon).", "HSE06+SOC single point with band energies (7 atoms, 3×3×3 k-mesh, bands at 1 k-point): 83 s on 16 vCPUs (AMD EPYC).", "Together these used 61 vCPU-minutes."]}}